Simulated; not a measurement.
{"material": "amorphous Hf₈₂Si₁₃Y₅ oxide", "nominal_atomic_percent": {"Hf": 27.56, "O": 66.39, "Si": 4.37, "Y": 1.68}, "how_its_cells_were_made": "The learned potential PET-MAD-S 1.6 cooled 6 melts of about 100 atoms (starting temperature 4100 to 4500 K) at 91 to 98 K/ps, with its pressure corrected to DFT's, to 45% of their starting temperature, and then to 300 K in a few ps. VASP, in r²SCAN+rVV10 without spin, then relaxed each glass's atoms and volume at 0 K. Springs kept the hot anions from pairing. So fast a quench leaves more disorder than a real glass has, and the composition may really crystallise or unmix.", "cell": "Number 5 of 6. One cell's values scatter about the glass's.", "atoms_in_the_cell": {"Hf": 28, "O": 66, "Si": 5}, "structure": {"method": "A learned potential's quench, last relaxed in r²SCAN+rVV10 by our DFT code.", "cubic_cell_side_angstrom": 10.868, "positions_angstrom": {"Hf": [[3.04, 0.54, 3.39], [3.92, 8.15, 2.28], [9.13, 2.55, 6.85], [9.18, 9.97, 5.06], [9.35, 5.12, 1.55], [2.8, 3.06, 1.3], [1.63, 8.31, 5.06], [2.59, 1.06, 9.49], [0.22, 6.03, 7.19], [6.23, 9.27, 10.54], [6.09, 1.62, 8.24], [6.36, 1.92, 4.48], [7.09, 7.39, 2.47], [4.88, 5.78, 0.32], [9.59, 6.81, 4.42], [1.61, 5.45, 3.32], [1.32, 3.04, 6.03], [8.17, 9.92, 8.08], [0.49, 9.27, 8.45], [10.69, 2.11, 3.4], [2.79, 4.17, 8.56], [5.62, 1.89, 1.01], [3.46, 8.5, 8.15], [8.0, 10.86, 2.17], [3.59, 0.54, 6.44], [9.23, 7.81, 10.59], [5.93, 9.39, 5.11], [1.56, 6.38, 10.6]], "O": [[8.3, 8.4, 3.88], [10.55, 1.77, 5.59], [3.09, 6.81, 1.07], [5.82, 3.68, 3.83], [6.9, 2.22, 10.21], [4.33, 5.4, 5.08], [6.59, 10.68, 9.08], [0.76, 6.32, 5.12], [3.36, 4.36, 2.99], [6.23, 5.4, 6.96], [7.61, 8.35, 9.36], [9.63, 3.34, 2.47], [3.43, 5.59, 9.84], [9.36, 6.49, 6.31], [7.85, 0.95, 7.3], [4.3, 0.82, 8.44], [8.7, 4.05, 10.84], [10.62, 8.98, 0.71], [2.72, 7.29, 3.7], [6.18, 5.58, 9.69], [4.51, 8.91, 9.68], [9.44, 2.24, 8.94], [9.69, 0.31, 3.49], [2.27, 10.31, 7.94], [5.35, 6.0, 2.6], [10.71, 6.17, 2.77], [5.63, 8.77, 3.19], [10.05, 9.99, 6.97], [10.66, 8.69, 4.53], [7.07, 1.78, 2.44], [5.37, 1.73, 6.34], [7.5, 3.65, 8.31], [4.55, 9.54, 6.65], [9.62, 9.97, 9.58], [2.38, 10.13, 5.02], [3.01, 9.83, 2.19], [1.45, 7.97, 7.02], [4.24, 1.89, 2.55], [2.14, 4.72, 6.74], [10.46, 6.27, 0.2], [4.08, 6.83, 7.28], [5.55, 7.71, 0.89], [1.1, 5.31, 8.96], [3.78, 1.3, 0.19], [4.73, 3.82, 0.76], [10.5, 4.06, 6.91], [9.5, 0.6, 0.92], [1.55, 1.7, 2.37], [8.21, 5.84, 3.25], [7.61, 9.3, 6.3], [2.61, 1.78, 5.09], [0.93, 0.04, 10.17], [4.91, 3.6, 8.43], [10.27, 7.55, 8.71], [0.91, 3.75, 4.17], [6.2, 10.83, 0.96], [1.51, 4.67, 1.32], [7.92, 2.73, 5.33], [2.27, 2.2, 7.7], [7.9, 9.01, 1.2], [8.02, 6.54, 0.84], [4.75, 0.21, 4.53], [1.9, 8.1, 9.54], [5.88, 7.42, 5.34], [2.21, 2.98, 10.14], [7.34, 10.81, 4.25]], "Si": [[5.13, 6.3, 6.17], [8.3, 3.01, 9.74], [10.44, 10.46, 0.09], [4.78, 4.84, 3.63], [6.16, 4.67, 8.38]]}}, "density": {"method": "The volume that VASP's r²SCAN+rVV10 gave after the learned potential's quench.", "known_error": "It was 4% from the measured density (root mean square) in 45 oxide glasses and dense films.", "g_per_cm3": 8.01}, "thermal_conductivity": {"method": "Calculated by the harmonic theory of Allen and Feldman, in r²SCAN+rVV10 without spin, by our plane-wave PAW DFT code. That relaxed the cell's atoms again at its volume, to 0.003 eV/Å, and found its force constants by perturbation theory, at 500 eV and Γ. They were interpolated to 4×4×4 wavevectors, with the long-ranged forces of the Born charges. A mode's diffusivity sums its couplings to the others by the heat flux, and we gave that sum's delta function a Gaussian's standard deviation of 1.2 meV, which is four spacings of the lower half of the modes. The modes have Bose–Einstein statistics, and the structure is frozen at every temperature. Anharmonicity, the long free paths of sound waves, any electrons' heat and a film's interfaces are left out.", "known_error": "It usually reads low, and it failed its check on films. For about 55 bulk oxide glasses at room temperature, it gave a median 0.8 of the measured value, and 0.65 to 1.1 for eight in ten. About a quarter of those were measured as diffusivities, which we multiplied by our own heat capacities. For 19 oxide and nitride films the median was 0.8 too, but that range was 0.5 to 1.6, and it predicted the changes between one laboratory's films no better than assuming none. In–Zn and In–Ga–Zn oxides read 0.45 to 0.75, and no oxide of Hf or Zr could be checked. Other temperatures are nearly unchecked, and the cold values can be much lower still, as Si₃N₄'s was at 100 K.", "at_300_k_w_per_m_k": 0.73, "along_x_y_and_z_at_300_k_w_per_m_k": [0.671, 0.698, 0.82], "by_temperature_w_per_m_k": {"100 K": 0.369, "150 K": 0.502, "200 K": 0.603, "250 K": 0.677, "300 K": 0.73, "400 K": 0.797, "500 K": 0.835, "600 K": 0.857}}, "dielectric_response": {"method": "Perturbation theory in r²SCAN+rVV10 by our DFT code, on a shifted 2×2×2 mesh, with the ions' part from the harmonic modes at Γ. One soft mode can dominate that part in a cell.", "known_error": "These weren't themselves checked against measurements. In 356 oxide cells both constants were a median 2% above those of a method in VASP, whose static constant erred by about 25% against measured oxides. That one was 1.6 to 1.8 times too high for five of nine films with much La or Zr, and only 0.4 to 0.6 of the four highest measured constants, those of Nb₂O₅, SrTa₂O₆, LaLuO₃ and a bismuth borate.", "electronic_dielectric_constant": 3.86, "static_dielectric_constant": 13.9, "mean_born_charges_e": {"Hf": 4.85, "O": -2.32, "Si": 3.51}}, "run_times": ["r²SCAN+rVV10 relaxation, perturbation theory with a field and Allen–Feldman sums in our DFT code (99 atoms): 1,146 s on 16 vCPUs (AMD EPYC)."]}